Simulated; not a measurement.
{"formula": "LaAgOTe", "space_group": "P4/nmm", "property": "point defect", "of": {"defect": "Ag vacancy"}, "method": {"name": "DD-RSH-CAM supercell at one k-point, with the atoms held where r²SCAN left them after a search in PBEsol, and corrected for its size", "program": "VASP 6.6.1, with our DFT code for the band gap and the permittivities, and pydefect 0.10.1 for the correction"}, "notes": ["Charges from +1 to −1 were calculated, in a supercell of 48 atoms whose images lie 9.5 Å apart. There, at one mean-value k-point, away from Γ, VASP relaxed seven defect structures with PBEsol, and then, with r²SCAN, the best at each charge that the defect held. A relaxation stops, often at its first step in the second functional, once it is predicted to gain under 4 meV more in the first or 8 meV in the second, and that gain is counted. One that runs out of steps may have up to 50 meV left. The size correction (after Kumagai and Oba) uses a static permittivity of 17 to 21 by axis.", "The remaining notes are on the crystal's structure and ground state.", "r²SCAN puts Cu's and Ag's filled d levels too high, so such a compound's gap is typically 0.6 to 1.1 eV too narrow, and can close.", "With spin–orbit coupling a gap in r²SCAN is usually too narrow, so it needn't be nearer the real one than the gap without."], "caution": "Some of these results are doubtful; see the notes after them.", "structure": {"origin_choice": 2, "cell": {"a": 4.236, "c": 9.983}, "sites": [["Ag", "2a", 0.75, 0.25, 0], ["La", "2c", 0.25, 0.25, 0.3838], ["O", "2b", 0.75, 0.25, 0.5], ["Te", "2c", 0.25, 0.25, 0.802]], "relaxed_in": "r²SCAN", "starting_structure": "a calculated one, made by putting other elements into a structure from the Materials Project or the Crystallography Open Database and relaxing it with the learned potential PET-OMat"}, "values": {"host_band_gap_eV": 2.7, "stable_charges": [0, -1], "transition_levels": [{"charges": "0/-1", "above_valence_band_eV": 0.03, "below_conduction_band_eV": 2.67, "kind": "shallow acceptor"}]}, "ground_state": {"method": "r²SCAN", "program": "our DFT code", "energy_above_hull_meV_per_atom": 0, "magnetic_order": "none"}, "notes_on_the_results": {"notes": ["VASP then ran DD-RSH-CAM on two of the defect's structures and on the perfect cell, with the atoms held. Those are the states that were stable in r²SCAN or might become so, and the hybrid hasn't tested any other charge. The valence-band top is the perfect cell's highest level, moved by r²SCAN's step from its k-point to the true top, and the gap of 2.7 eV is DD-RSH-CAM's by our DFT code. These values leave out spin–orbit coupling, which narrows the ground state's gap by 0.23 eV. DD-RSH-CAM's share of exact exchange falls from 100% at short range to 13% at long range, which is the inverse of the crystal's electronic permittivity, and is half way between at 0.4 Å.", "As the Fermi level rises through the gap, the defect's charge goes from 0 to −1. (0/−1) is shallow: no deeper state of its hole was found, and a hydrogen-like model with a calculated band mass of 0.71 free-electron masses binds it by roughly 0.025 eV. No positive state was found to be stable in the gap.", "Counting from the valence-band top, the study from r²SCAN's energies, in HSE06's gap of 2.4 eV, has (0/−1) shallow, about 0.025 eV from the valence-band top by a hydrogen-like model.", "At a charge of −1, its 4 nearest Te (at first 2.90 Å away) move about 0.05 Å inwards, and its 4 nearest Ag (at first 3.00 Å away) move about 0.1 Å inwards.", "In DD-RSH-CAM some of the charge is in a band at a charge of 0, so that state is left out.", "Much of the conduction-band bottom lies on La, whose 4f levels r²SCAN misplaces, so the defect's levels are less sure than usual.", "These further numbers aren't settled. A state at a charge of 0 isn't counted, since some of the charge is in a band. If it is counted, then by DD-RSH-CAM's own states, at 0 and −1, (0/−1) lies 0.30 eV above the valence-band top. The energy of so spread a hole depends on the cell. At its one k-point, the perfect crystal's highest filled level lies 0.13 eV below the valence-band top, and the hole gains up to 0.24 eV by exchange with itself.", "A shallow level's depth isn't the hybrid's own, since the model takes its mass and permittivity from the study in r²SCAN. In our tests on nine oxides of Zn, Cd or main-group metals, DD-RSH-CAM's gap was always wider than the measured one, by 0.7 eV on average. So this gap may be too wide, and levels may lie nearer one edge or both than is given."], "on_the_method": {"known_error": "This sort of defect wasn't checked systematically, but donors' levels deeper than 0.1 eV were 0.4 eV from measured ones on average, and anion vacancies' 0.2 eV."}}, "run_times": {"this_property": ["Our DFT code, r²SCAN DFPT permittivity and Born charges with their ground state (8 atoms, 100 k-points, further k-points of its own for the field's response): 22 s on 16 vCPUs (AMD EPYC).", "Our DFT code, RPA@r²SCAN dielectric matrix at one q-point with its ground state (8 atoms, 4 k-points, 747 empty bands, 150 eV screening cutoff): 24 s on 16 vCPUs (Intel Xeon).", "Our DFT code, DD-RSH-CAM single point (8 atoms, 64 k-points): 52 s on 16 vCPUs (Intel Xeon).", "Our DFT code, DD-RSH-CAM's screened stand-in single point with band energies (8 atoms, 64 k-points, bands at 2 k-points): 88 s on 16 vCPUs (Intel Xeon).", "Our DFT code, r²SCAN single point (8 atoms, 64 k-points): 4 s on 4 vCPUs (AMD EPYC).", "Our DFT code, HSE06 single point with band energies (8 atoms, 64 k-points, bands at 2 k-points): 66 s on 16 vCPUs (Intel Xeon).", "Our DFT code, r²SCAN single point with band energies (8 atoms, 147 k-points, bands at 4 k-points): 6 s on 4 vCPUs (AMD EPYC).", "Our DFT code, r²SCAN DFPT Γ-point phonons, permittivity and Born charges with their ground state (8 atoms, 100 k-points, further k-points of its own for the field's response): 32 s on 16 vCPUs (AMD EPYC).", "pydefect, finite-size charge corrections, 7 runs: 2 to 4 s each on 4 vCPUs (AMD EPYC), summing to 20 s.", "Its runs, timed or not, include those on the perfect crystal, and the semilocal search for the defect's structures."]}}